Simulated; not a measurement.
{"material": "R3m NiS(02-21) on Fddd TiSi₂(111)", "family": "joints between two conductors", "design": {"substrate": "TiSi2", "film": "NiS", "fit": 1}, "method": "One abrupt interface between two stoichiometric slabs in vacuum, at 0 K, with the film strained to the substrate. Indices are on the axes of each space group's standard setting. Each crystal was relaxed beforehand in r²SCAN+rVV10 in VASP. The learned potential PET-MAD ranked its faces and endings, and with D3 chose the arrangement, and but for magnetic metals and some other magnets set the film's thinning and inner displacements and each slab's far face, which DFT holds as they are. r²SCAN+rVV10 in our DFT code (PAW, 480 eV, dipole correction) relaxed up to 6 Å on each side of the interface, and the same atoms of each slab alone, for up to three pairs of endings. The values are those of the pair with the highest work of separation less the cost of its two cuts, which is the potential's less what the bare slabs gain in DFT.", "check_against_measurements": {"summary": "The works were compared with published values for 30 pairs. The 6 pairs of solid elements, whose values rest on estimated surface energies, were 0.27 J/m² off (root mean square), but the 24 of a metal on a carbide, nitride or boride, mostly measured as liquid drops and then raised by 28% (the median by which the solid metals' calculated surface energies exceed their liquids' measured surface tensions), were 1.3 J/m² too high on average, and their differences hardly beat predicting none (1.15 against 1.26 J/m²). The work functions of 41 faces, nearly all of elements, were 0.31 eV off, and 0.11 eV too low on average. Works between other compounds, and the distance, are unchecked. About a fifth of the library was added after this comparison: most of its magnets, ordered alloys and semimetals, every crystal of over 24 atoms, and those with Pr, Nd or a noble gas.", "properties": {"work of separation": {"bar": "missed, with an error in a change of 1.18 J/m², against a bar of 0.45 and 1.44 for predicting no change", "least_change_taken_as_resolved": "1.45 J/m²"}, "contact potential": {"bar": "missed, with an error in a change of 0.41 eV, against a bar of 0.30 and 0.82 for predicting no change", "least_change_taken_as_resolved": "0.45 eV"}}}, "warnings": ["Nothing tests how far the two crystals would react in time, or whether this interface could be grown. Other faces, endings or oxygen contents can give very different values."], "caution": "Some of these results are doubtful; see the notes after them.", "substrate": {"formula": "TiSi2", "space_group": "Fddd", "lattice_lengths_A": [4.777, 8.226, 8.508], "face": "(111)", "cells_in_the_ending": 1, "outer_planes_before_relaxing": "Si, Si at 0.9 Å, Ti at 1.3 Å, Ti at 2.2 Å (the cut goes through a plane of Si₂, and leaves it partly filled, with Si)", "on_the_relaxed_bare_face": "each element's outermost atom lies at a depth of 0.0 Å for Si and 1.0 Å for Ti", "bare_work_function_eV": 4.57}, "film": {"formula": "NiS", "space_group": "R3m", "lattice_lengths_A": [9.471, 9.471, 3.118], "face": "(02-21)", "cells_in_the_ending": 1, "outer_planes_before_relaxing": "Ni, S₂ at 0.9 Å, Ni₂ at 1.2 Å, S at 1.7 Å", "on_the_relaxed_bare_face": "each element's outermost atom lies at a depth of 0.0 Å for S and 0.6 Å for Ni", "note": "The lattice lengths are the unstrained crystal's, and the bare levels the strained film's.", "bare_work_function_eV": 5.43}, "fit": "2 cells of NiS(02-21) on 3 of TiSi₂(111), with [1-102] along [01-1], in 67.5 Å² and 132 atoms; the film is strained by +3.9% and −0.1% in the plane and −1.6% along its normal", "values": {"work_of_separation_J_per_m2": 2.14, "shortest_distance_across_A": 2.16, "contact_potential_eV": 0.86}, "standard_errors": {}, "definitions": {"work_of_separation_J_per_m2": "The energy to part the interface into two relaxed slabs, with the film still strained.", "shortest_distance_across_A": "The shortest distance between an atom of the substrate and one of the film.", "contact_potential_eV": "The film's work function less the substrate's, on the bare faces that join."}, "search": ["the learned potential PET-MAD, with D3's dispersion, relaxed 32 placings, and has a work of separation of 2.43 J/m² for this one", "TiSi₂ ends, before relaxing and in one cell of its face, in Si, Si at 0.9 Å, Ti at 1.3 Å, Ti at 2.2 Å (the cut goes through a plane of Si₂, and leaves it partly filled, with Si)", "NiS ends, before relaxing and in one cell of its face, in Ni, S₂ at 0.9 Å, Ni₂ at 1.2 Å, S at 1.7 Å"], "other_endings": [], "bonding": "shortest distance across 2.16 Å (S–Si, the film's atom first); contacts within 1.17 times their covalent radii and 0.7 Å of both atoms' shortest: S–Si 3.0 per nm² at 2.16–2.19 Å, Ni–Si 14.8 per nm² at 2.18–2.65 Å, S–Ti 4.4 per nm² at 2.40–2.54 Å, Ni–Ti 5.9 per nm² at 2.84–3.05 Å", "structure": {"cell_A": [[-3.557, 4.729, 0.0], [-10.712, -4.729, 0.0], [0.0, 0.0, 40.32]], "symbols": "Si Si Ti Ti Si Si Si Si Ti Ti Si Si Si Si Ti Ti Si Si Si Si Ti Ti Si Si Si Si Ti Ti Si Si Si Si Ti Ti Si Si Si Si Ti Ti Si Si Si Si Ti Ti Si Si Si Si Ti Ti Si Si Si Si Ti Ti Si Si Si Si Ti Ti Si Si Si Si Ti Ti Si Si S Ni Ni S S Ni S Ni Ni S S Ni S Ni Ni S S Ni S Ni Ni S S Ni S Ni Ni S S Ni S Ni Ni S S Ni S Ni Ni S S Ni S Ni Ni S S Ni S Ni Ni S S Ni S Ni Ni S S Ni", "substrate_atoms": 72, "positions_from_the_learned_potential_A": [[-7.12, -0.76, 7.25], [-4.62, 2.03, 7.82], [-4.69, -0.42, 8.17], [-7.08, 1.54, 8.97], [-2.27, -0.97, 9.58], [-4.67, 0.94, 10.31], [-4.74, -1.56, 10.58], [-7.14, 0.41, 11.56], [-5.88, 2.58, 11.87], [-4.71, -0.22, 12.77], [-8.25, 1.99, 13.1], [-2.32, -0.83, 14.03], [-5.94, 1.4, 14.31], [-4.76, -1.41, 15.24], [-8.29, 0.79, 15.56], [-5.91, 2.71, 16.46], [-5.9, 0.17, 16.74], [-8.27, 2.11, 17.73], [-3.63, -0.34, 17.94], [-5.84, 1.47, 18.76], [-4.75, 3.72, 19.05], [-8.36, 0.92, 20.22], [-7.04, 3.08, 20.05], [-6.0, 0.77, 21.16], [-2.36, -0.76, 7.25], [-10.58, -2.7, 7.82], [-3.5, 4.31, 8.17], [-2.32, 1.54, 8.97], [-11.79, -0.97, 9.58], [-10.62, -3.79, 10.31], [-3.54, 3.17, 10.58], [-2.38, 0.41, 11.56], [-11.84, -2.15, 11.87], [-3.52, 4.51, 12.77], [-3.49, 1.99, 13.1], [-11.83, -0.83, 14.03], [-1.18, 1.4, 14.31], [-3.56, 3.32, 15.24], [-3.54, 0.79, 15.56], [-11.86, -2.01, 16.48], [-1.12, 0.2, 16.75], [-3.44, 2.1, 17.7], [-13.11, -0.34, 17.95], [-1.15, 1.5, 18.92], [-10.69, -0.96, 19.32], [-3.57, 0.92, 20.24], [-2.4, 3.12, 20.15], [-4.88, 3.56, 21.4], [-11.87, -0.76, 7.25], [-9.38, 2.03, 7.82], [-9.45, -0.42, 8.17], [-8.28, -3.19, 8.97], [-7.03, -0.97, 9.58], [-9.42, 0.94, 10.31], [-9.49, -1.56, 10.58], [-11.9, 0.41, 11.56], [-7.08, -2.15, 11.87], [-9.47, -0.22, 12.77], [-9.45, -2.74, 13.1], [-7.07, -0.83, 14.03], [-10.69, 1.4, 14.31], [-9.51, -1.41, 15.24], [-9.49, -3.94, 15.56], [-7.12, -2.02, 16.5], [-10.62, 0.18, 16.83], [-9.47, -2.59, 17.75], [-8.36, -0.38, 18.02], [-7.21, -3.17, 18.94], [-5.95, -0.98, 19.25], [-9.63, -3.81, 20.21], [-8.42, -1.58, 20.69], [-10.84, 0.78, 21.29], [-10.81, -1.36, 33.07], [-9.19, -0.11, 32.47], [-9.19, -2.61, 32.47], [-6.78, -2.97, 32.56], [-10.36, -4.47, 32.57], [-12.56, -1.36, 31.69], [-8.96, -1.36, 30.69], [-3.58, 4.64, 30.37], [-7.16, -2.62, 30.37], [-11.92, -2.91, 30.05], [-11.91, 0.2, 30.05], [-10.57, -1.35, 29.14], [-3.49, 3.38, 28.4], [-12.37, -0.11, 27.89], [-1.66, 2.14, 27.89], [-9.98, -2.93, 27.6], [-9.98, 0.23, 27.6], [-8.65, -1.31, 26.74], [-12.27, -1.4, 25.9], [-10.47, -0.11, 25.44], [-10.41, -2.61, 25.44], [-8.16, -3.06, 24.9], [-0.82, 0.17, 25.27], [-3.17, 3.38, 24.2], [-10.34, -1.27, 23.45], [-1.59, 0.01, 23.22], [-8.78, -2.77, 22.71], [-2.6, 1.81, 22.4], [-10.26, -4.35, 22.46], [-12.05, -0.94, 22.07], [-3.67, -1.36, 33.07], [-2.05, -0.11, 32.47], [-5.61, 2.12, 32.47], [-3.2, 1.76, 32.56], [-6.78, 0.26, 32.57], [-5.42, -1.36, 31.69], [-5.39, 3.37, 30.69], [-7.16, -0.09, 30.37], [-3.59, 2.11, 30.37], [-8.34, 1.82, 30.05], [-4.78, 0.2, 30.05], [-3.44, -1.35, 29.14], [-7.06, -1.35, 28.4], [-5.24, -0.11, 27.89], [-8.79, 2.14, 27.89], [-6.4, 1.8, 27.6], [-2.85, 0.23, 27.6], [-5.07, 3.36, 26.77], [-5.15, -1.35, 26.02], [-3.27, -0.11, 25.44], [-6.92, 2.13, 25.48], [-4.39, 1.81, 25.15], [-8.22, 0.29, 25.18], [-6.89, -1.35, 24.75], [-6.76, 3.28, 23.51], [-8.31, -0.36, 22.92], [-4.9, 1.95, 22.88], [-9.17, 1.55, 22.39], [-6.06, -0.12, 23.15], [-4.74, -1.27, 21.81]], "relaxed_positions_A": [[-7.12, -0.76, 7.25], [-4.62, 2.03, 7.82], [-4.69, -0.42, 8.17], [-7.08, 1.54, 8.97], [-2.27, -0.97, 9.58], [-4.67, 0.94, 10.31], [-4.74, -1.56, 10.58], [-7.14, 0.41, 11.56], [-5.88, 2.58, 11.87], [-4.71, -0.22, 12.77], [-8.25, 1.99, 13.1], [-2.32, -0.83, 14.03], [-5.94, 1.4, 14.31], [-4.76, -1.41, 15.24], [-8.29, 0.79, 15.56], [-5.92, 2.71, 16.47], [-5.92, 0.17, 16.74], [-8.3, 2.12, 17.74], [-3.62, -0.39, 17.98], [-5.86, 1.45, 18.79], [-4.75, 3.69, 19.08], [-8.36, 0.92, 20.27], [-7.0, 3.06, 20.17], [-5.97, 0.77, 21.2], [-2.36, -0.76, 7.25], [-10.58, -2.7, 7.82], [-3.5, 4.31, 8.17], [-2.32, 1.54, 8.97], [-11.79, -0.97, 9.58], [-10.62, -3.79, 10.31], [-3.54, 3.17, 10.58], [-2.38, 0.41, 11.56], [-11.84, -2.15, 11.87], [-3.52, 4.51, 12.77], [-3.49, 1.99, 13.1], [-11.83, -0.83, 14.03], [-1.18, 1.4, 14.31], [-3.56, 3.32, 15.24], [-3.54, 0.79, 15.56], [-11.87, -2.02, 16.5], [-1.13, 0.2, 16.75], [-3.46, 2.07, 17.71], [-13.1, -0.36, 18.0], [-1.16, 1.47, 18.95], [-10.7, -0.98, 19.35], [-3.59, 0.88, 20.26], [-2.37, 3.07, 20.22], [-4.82, 3.61, 21.41], [-11.87, -0.76, 7.25], [-9.38, 2.03, 7.82], [-9.45, -0.42, 8.17], [-8.28, -3.19, 8.97], [-7.03, -0.97, 9.58], [-9.42, 0.94, 10.31], [-9.49, -1.56, 10.58], [-11.9, 0.41, 11.56], [-7.08, -2.15, 11.87], [-9.47, -0.22, 12.77], [-9.45, -2.74, 13.1], [-7.07, -0.83, 14.03], [-10.69, 1.4, 14.31], [-9.51, -1.41, 15.24], [-9.49, -3.94, 15.56], [-7.14, -2.02, 16.52], [-10.64, 0.18, 16.84], [-9.5, -2.59, 17.76], [-8.36, -0.39, 18.06], [-7.22, -3.17, 19.0], [-5.95, -1.0, 19.3], [-9.66, -3.86, 20.31], [-8.38, -1.6, 20.72], [-10.84, 0.72, 21.35], [-10.83, -1.32, 33.18], [-9.2, -0.07, 32.58], [-9.21, -2.57, 32.57], [-6.8, -2.93, 32.67], [-10.38, -4.43, 32.67], [-12.57, -1.32, 31.8], [-8.98, -1.31, 30.8], [-3.6, 4.68, 30.48], [-7.18, -2.57, 30.48], [-11.93, -2.87, 30.16], [-11.93, 0.24, 30.16], [-10.59, -1.31, 29.25], [-3.5, 3.42, 28.51], [-12.39, -0.07, 28.0], [-1.67, 2.19, 27.99], [-10.0, -2.89, 27.71], [-10.0, 0.28, 27.71], [-8.66, -1.28, 26.84], [-12.29, -1.34, 25.98], [-10.48, -0.07, 25.53], [-10.43, -2.56, 25.54], [-8.14, -3.02, 24.97], [-0.87, 0.23, 25.38], [-3.16, 3.42, 24.36], [-10.36, -1.27, 23.55], [-1.52, -0.03, 23.29], [-8.73, -2.73, 22.75], [-2.6, 1.74, 22.44], [-10.14, -4.36, 22.64], [-12.03, -1.02, 22.12], [-3.69, -1.32, 33.18], [-2.07, -0.07, 32.58], [-5.63, 2.16, 32.57], [-3.22, 1.8, 32.67], [-6.8, 0.3, 32.67], [-5.44, -1.32, 31.8], [-5.4, 3.42, 30.8], [-7.18, -0.05, 30.48], [-3.61, 2.15, 30.48], [-8.36, 1.86, 30.16], [-4.8, 0.24, 30.16], [-3.46, -1.31, 29.25], [-7.08, -1.31, 28.51], [-5.26, -0.07, 28.0], [-8.81, 2.19, 27.99], [-6.42, 1.84, 27.71], [-2.87, 0.28, 27.71], [-5.08, 3.39, 26.88], [-5.16, -1.33, 26.11], [-3.28, -0.08, 25.55], [-6.9, 2.17, 25.57], [-4.41, 1.84, 25.25], [-8.24, 0.34, 25.27], [-6.88, -1.29, 24.83], [-6.78, 3.32, 23.6], [-8.28, -0.33, 23.05], [-4.89, 2.02, 22.98], [-9.17, 1.55, 22.43], [-6.06, -0.07, 23.22], [-4.77, -1.23, 21.88]], "largest_force_eV_per_A": 0.052}, "notes_on_the_results": {"warnings": ["The joined cell has rearranged, moving an atom of Si in TiSi₂ by 1.4 Å, and another search could end elsewhere.", "The crystals have begun to react or mix, and the values include that. These atoms have lost at least half of their shortest bonds to their own crystal, and are bonded to the other: 1 S of NiS (from Ni to Si)."]}, "run_times": ["structure search with the learned potential PET-MAD and D3 (132 atoms): 209 s on 16 vCPUs (Intel Xeon).", "r²SCAN+rVV10 relaxation of a slab in our DFT code, 3 runs (60 to 132 atoms): 54 to 430 s each on 16 vCPUs (AMD EPYC, Intel Xeon).", "r²SCAN+rVV10 single point of a slab in our DFT code, 3 runs (60 to 132 atoms): 85 to 442 s each on 16 vCPUs (Intel Xeon)."]}